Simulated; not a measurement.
{"formula": "PoO2", "space_group": "Fm-3m", "property": "infrared spectrum", "method": {"name": "r²SCAN, from the harmonic vibrations at Γ and the Born charges", "program": "dft", "known_error": "In our tests of r²SCAN on 200 measured infrared and Raman lines of 41 crystals, half of the frequencies were within 1.6% and nine in ten within 7%, soft ones worst, but no intensity was compared with a measurement."}, "notes": ["By symmetry, the optical modes are T2g, seen in Raman spectra alone; and T1u, seen in infrared spectra alone.", "The lines are at their harmonic, transverse frequencies. Stability away from Γ wasn't calculated. Intensities are areas, averaged over directions and for a mole of the formula as it's written. A relative one has the largest as 100, and is null where symmetry forbids the line. Only the main shares of the kinetic energy are given.", "The values leave out spin–orbit coupling.", "The remaining notes are on the crystal's structure and ground state.", "A real form can lie above another if it is made at high pressure or temperature. DFT can also misrank two forms, as r²SCAN puts rutile above anatase, and hcp Co above bcc.", "Nearly all the compounds of Po from which the hull is built are copies of like elements' compounds, so a missing competing phase is likelier than usual.", "Without spin–orbit coupling, the gap in r²SCAN of a compound of Pb, Bi or Po can be far wider than the real one, as it is in PbTe and Bi₂Te₃.", "With spin–orbit coupling a gap in r²SCAN is usually too narrow, so it needn't be nearer the real one than the gap without."], "caution": "Some of these results are doubtful; see the notes after them.", "structure": {"cell": {"a": 5.453}, "sites": [["Po", "4a", 0, 0, 0], ["O", "8c", 0.25, 0.25, 0.25]], "relaxed_in": "r²SCAN", "starting_structure": "a measured one from the Crystallography Open Database"}, "values": {"infrared_active_lines": 1, "strongest_line_cm-1": 77, "its_intensity_km_per_mol": 4729, "total_intensity_km_per_mol": 4729, "highest_polar_longitudinal_frequency_cm-1": 519, "lines": [{"frequency_cm-1": 77, "symmetry": "T1u", "relative_intensity": 100, "raman_active": false, "kinetic_energy": "O 87%"}, {"frequency_cm-1": 465, "symmetry": "T2g", "relative_intensity": null, "raman_active": true, "kinetic_energy": "O 100%"}]}, "ground_state": {"method": "r²SCAN", "program": "dft", "energy_above_hull_meV_per_atom": 73, "magnetic_order": "none"}, "notes_on_the_results": {"notes": ["The Born charges, as means over directions and each element's atoms, are 6.70 for Po and −3.35 for O. A flat surface's strongest phonon polariton, at which the permittivity is −1, lies at 488 cm⁻¹.", "The polar mode at 77 cm⁻¹ is so soft that a small error in the forces would move it far.", "The remaining notes are on the crystal's structure and ground state.", "Its volume ends 9% smaller than in the measured structure from which it began, which is beyond the usual error.", "The crystal lies 73 meV per atom above another structure of this formula, one built by analogy with a form of TeO₂, in space group Pbca."]}, "run_times": {"this_property": ["r²SCAN DFPT Γ-point phonons, permittivity and Born charges with their ground state (3 atoms, 6×6×6 k-mesh, 6×6×6 k-mesh for the field's response in a reduced basis, 10×10×10 k-mesh for the sum of the electric susceptibility): 22 s on 4 vCPUs (Intel Xeon 6975P-C).", "r²SCAN DFPT Γ-point phonons with their ground state (3 atoms, 1,024 k-points): 1.9 min on 4 vCPUs (AMD EPYC 7R43).", "Together these used 9.3 vCPU-minutes."]}}